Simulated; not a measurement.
{"formula": "UCuP2", "space_group": "I4/mmm", "property": "optical response and colour of a metal", "method": {"name": "r²SCAN", "program": "dft", "known_error": "In our tests on 21 metals, its reflectance near 633 nm missed the measured one by 4 percentage points in the median, but by 19 to 28 in copper, TiN and AuAl₂, and in an earlier test by 38 in VN."}, "notes": ["The spectrum is that of independent particles, without local fields or spin–orbit coupling. The free electrons' damping isn't calculated, but taken as 0.1 eV. The transitions between bands are smeared by 0.1 eV, and their lifetimes, which would smooth peaks and dips, are left out.", "A reflectance is a flat surface's at normal incidence, and the colour is that of its mirror reflection in daylight. They and ε are means over polarisations. The film is free-standing and has that mean ε, and the sunlight is AM1.5G. The sphere is far smaller than the wavelength, and a value for a range is a mean over photon energy.", "The lowest plasmon is taken as the first energy at which ε₁ rises through zero with an ε₂ under 2, or under 5 if that zero is sharp. The strongest peak of energy loss can lie far higher. Over 8 eV ε₁ often grazes zero, so the plasmon can be many eV wide, and another zero could have counted. Its energy hasn't been tested against measurement.", "The remaining notes are on the crystal's structure and ground state.", "A partly filled 5f shell has several states in r²SCAN, and a calculation can end in one that is up to 0.1 eV per atom above the lowest, with another gap and another ranking of the magnetic orders. In our tests, r²SCAN's volumes for metals with moments on uranium ran from 4% too small to 7% too large.", "DFT can miss strong correlation in the 5f bands of uranium, so the real states at the Fermi level may be quite different.", "r²SCAN can give a metal moments that are too large, or that the real one lacks, and can choose the wrong order."], "caution": "The crystal's structure or ground state is in some doubt; see the notes after the results.", "values": {"unscreened_plasma_energy_of_free_electrons_eV": 3.24, "least_unscreened_plasma_energy_over_polarisations_eV": 1.34, "polarisation_of_plasmon_and_onset": "across c", "lowest_plasmon_eV": 18.01, "interband_onset_eV": null, "reflectance_percent": {"450 nm": 49, "550 nm": 50, "633 nm": 51, "650 nm": 52}, "permittivity_at_633_nm": {"ε1": 7.0, "ε2": 22}, "interband_ε2": {"0.5 eV": 37, "0.75 eV": 24, "1 eV": 18, "1.25 eV": 15, "1.5 eV": 19, "2 eV": 22, "3 eV": 14, "5 eV": 12}, "colour_CIELAB": {"L*": 76, "a*": 0, "b*": 2, "C*": 2}, "sunlight_absorbed_by_an_opaque_piece_percent": 49, "daylight_through_a_10_nm_film_percent": 22, "width_of_hyperbolic_range_eV": 0.0, "absorption_of_a_small_sphere_in_water_um2_per_um3": {"400 to 700 nm": 13, "700 to 1350 nm": 4.9}, "mean_interband_ε2_from_800_to_2500_nm": 21}, "structure": {"cell": {"a": 3.776, "c": 19.109}, "sites": [["U", "4e", 0, 0, 0.1104], ["Cu", "4d", 0, 0.5, 0.25], ["P", "4c", 0, 0.5, 0], ["P", "4e", 0, 0, 0.3265]], "relaxed_in": "r²SCAN", "starting_structure": "a calculated one from the Materials Project"}, "ground_state": {"method": "r²SCAN", "program": "dft", "energy_above_hull_meV_per_atom": 17, "magnetic_order": "ferromagnetic"}, "notes_on_the_results": {"notes": ["The free electrons' plasma energy is 3.24 eV (3.9 across c and 1.3 along c). The plasmon is given for light polarised across c, where the crystal conducts best. That polarisation's ε₁ first rises through zero at 0.96 eV, but with an ε₂ of 20 that is too damped to count as a plasmon. The lowest zero that is sharp, or has little loss, is the plasmon at 18.01 eV.", "Up to 8 eV, the mean ε₂ of the transitions between bands has a local peak of 23 at 1.8 eV. For light polarised across c, the ε₂ of the transitions between bands is already over 1 at 0.3 eV, the lowest energy that is looked at, so no onset is given. A clear window, in which it stays under 1 just above the plasmon, is looked for only where the plasmon lies under 5 eV.", "At 633 nm, depending on the polarisation, it reflects 54% across c and 47% along c, a contrast of 6 points by the unrounded values.", "The absorption of a small sphere of it in water has no strong, clear peak between 0.5 and 5 eV, but rises to 36 μm² per μm³ by 5 eV. The sphere's plasmon needs ε₁ near −3.5 and a small ε₂.", "From 5.08 eV to 6.43 eV, ε₁ is negative for one polarisation and positive for another, and that is the widest of several such stretches. But to count as hyperbolic it has to be larger in size than ε₂ in both, and no such range is 0.05 eV wide. Within that stretch it comes nearest at 5.93 eV, where ε is −2.0 + 9.1i across c and 2.6 + 12i along c.", "r²SCAN puts the filled d bands of Cu too high, so any transitions from them begin too low, in a true metal by some tenths of an eV. These are the figures of the magnetic order that is given, and can change much with that order. The plasma energy and colour can be far off if the moments are false. Correlation, which makes the electrons of a narrow f band heavier, is left out, so the real plasma energies are probably lower. r²SCAN misplaces the f levels of uranium, so the transitions from or to them are unreliable.", "The remaining notes are on the crystal's structure and ground state.", "Another structure of this formula, one built by analogy in space group P4/nmm, lies 5 meV per atom below the crystal.", "The ground state's moments on uranium are the spins alone, without the orbital moments that spin–orbit coupling brings. The real moments on uranium, and their order, may be quite different, and in many such metals they vanish."]}, "run_times": {"this_property": ["r²SCAN single point with independent-particle optics (8 atoms, 784 k-points, 65 empty bands, spin-polarised): 50 min on 4 vCPUs (AMD EPYC)."]}}